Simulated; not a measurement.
{"formula": "Ca3Ag2Sn4", "space_group": "C2/m", "property": "optical response and colour of a metal", "method": {"name": "r²SCAN", "program": "dft", "known_error": "In our tests on 21 metals, its reflectance near 633 nm missed the measured one by 4 percentage points in the median, but by 19 to 28 in copper, TiN and AuAl₂, and in an earlier test by 38 in VN."}, "notes": ["The spectrum is that of independent particles, without local fields or spin–orbit coupling. The free electrons' damping isn't calculated, but taken as 0.1 eV. The transitions between bands are smeared by 0.1 eV, and their lifetimes, which would smooth peaks and dips, are left out.", "A reflectance is a flat surface's at normal incidence, and the colour is that of its mirror reflection in daylight. They and ε are means over polarisations. The film is free-standing and has that mean ε, and the sunlight is AM1.5G. The sphere is far smaller than the wavelength, and a value for a range is a mean over photon energy.", "r²SCAN puts the filled d bands of Ag too high, so any transitions from them begin too low, in a true metal by some tenths of an eV.", "The lowest plasmon is taken as the first energy at which ε₁ rises through zero with an ε₂ under 2, or under 5 if that zero is sharp. The strongest peak of energy loss can lie far higher. Over 8 eV ε₁ often grazes zero, so the plasmon can be many eV wide, and another zero could have counted. Its energy hasn't been tested against measurement."], "values": {"unscreened_plasma_energy_of_free_electrons_eV": 3.68, "least_unscreened_plasma_energy_over_polarisations_eV": 2.25, "polarisation_of_plasmon_and_onset": "in the direction in which the crystal conducts best", "lowest_plasmon_eV": 12.18, "interband_onset_eV": null, "reflectance_percent": {"450 nm": 54, "550 nm": 47, "633 nm": 44, "650 nm": 43}, "permittivity_at_633_nm": {"ε1": 10, "ε2": 16}, "interband_ε2": {"0.5 eV": 16, "0.75 eV": 8.8, "1 eV": 9.5, "1.25 eV": 11, "1.5 eV": 14, "2 eV": 16, "3 eV": 16, "5 eV": 5.8}, "colour_CIELAB": {"L*": 74, "a*": -1, "b*": -7, "C*": 7}, "sunlight_absorbed_by_an_opaque_piece_percent": 52, "daylight_through_a_10_nm_film_percent": 23, "width_of_hyperbolic_range_eV": 0.12, "absorption_of_a_small_sphere_in_water_um2_per_um3": {"400 to 700 nm": 12, "700 to 1350 nm": 7.0}, "mean_interband_ε2_from_800_to_2500_nm": 11}, "structure": {"cell": {"a": 11.88, "b": 4.617, "c": 8.961, "beta": 104.17}, "sites": [["Ca", "2a", 0, 0, 0], ["Ca", "4i", 0.3762, 0, 0.304], ["Ag", "4i", 0.2951, 0, 0.6134], ["Sn", "4i", 0.0749, 0, 0.3921], ["Sn", "4i", 0.2951, 0, 0.9285]], "relaxed_in": "r²SCAN", "starting_structure": "a calculated one from the Alexandria database"}, "ground_state": {"method": "r²SCAN", "program": "dft", "energy_above_hull_meV_per_atom": 33, "magnetic_order": "none"}, "notes_on_the_results": {"notes": ["The free electrons' plasma energy is 3.68 eV (4.5 at 8° from a, 3.9 along b and 2.3 nearly perpendicular to the ab plane). The plasmon is given for light polarised in the direction in which the crystal conducts best. That polarisation's ε₁ first rises through zero at 1.19 eV, but with an ε₂ of 11 that is too damped to count as a plasmon. The lowest zero that is sharp, or has little loss, is the plasmon at 12.18 eV.", "Up to 8 eV, the mean ε₂ of the transitions between bands has a local peak of 21 at 2.5 eV. For light polarised in the direction in which the crystal conducts best, the ε₂ of the transitions between bands is already over 1 at 0.3 eV, the lowest energy that is looked at, so no onset is given. A clear window, in which it stays under 1 just above the plasmon, is looked for only where the plasmon lies under 5 eV.", "At 633 nm, by axis, ε is 6.3 + 12i nearly perpendicular to the bc plane, 7.3 + 13i along b and 17 + 22i at 7° from c. Depending on the polarisation, the reflectance runs from 39 to 51%, a contrast of 11 points by the unrounded values.", "The absorption of a small sphere of it in water has no strong, clear peak between 0.5 and 5 eV, but rises to 93 μm² per μm³ by 5 eV. The sphere's plasmon needs ε₁ near −3.5 and a small ε₂.", "From 0.83 eV to 0.95 eV the crystal is hyperbolic: ε₁ is negative for one polarisation and positive for another, and in both larger in size than ε₂. The loss matters least at 0.93 eV, where ε is −12 + 10i along a and 11 + 9.7i perpendicular to the ab plane. Its lower end is set by the positive ε₁, and just beyond it ε is 9.0 + 9.1i nearly perpendicular to the ab plane. Its upper end is set by the negative ε₁, and just beyond it ε is −9.7 + 10i along a."]}, "run_times": {"this_property": ["r²SCAN single point with independent-particle optics (9 atoms, 240 k-points, 120-point k-mesh for the optics, 144 bands, k·p interpolation between the k-points): 2.1 min on 4 vCPUs (AMD EPYC)."]}}